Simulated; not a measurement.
{"formula": "Li4Ba2SrP4", "space_group": "Immm", "property": "spin–orbit splittings at the band edges", "method": {"name": "r²SCAN with spin–orbit coupling", "program": "dft", "known_error": "In our tests on 11 semiconductors with no atom heavier than tellurium, r²SCAN's split-off energies were typically 5% under the measured ones (in Carrier and Wei, arXiv:cond-mat/0403409), while its gaps are usually too narrow, and its spin splittings have had only one test against measurement (Sakano et al., arXiv:1205.3005)."}, "notes": ["The bands, and so the gap, were made self-consistent with spin–orbit coupling, with no atom moved.", "The crystal has an inversion, which with time reversal keeps every level twofold, so no band's spins are split.", "Coordinates of k are in the reciprocal axes of the conventional cell."], "values": {"r²SCAN_gap_without_the_coupling_eV": 0.72, "r²SCAN_gap_with_the_coupling_eV": 0.72, "valence_top_at": "zone-boundary point k = (0, 0, 1)", "conduction_bottom_at": "near k = (0, 0.49, 0.03)", "valence_spin_splitting_meV": 0, "valence_spin_splitting_coefficient_α_eV_Å": 0, "conduction_spin_splitting_meV": 0, "conduction_spin_splitting_coefficient_α_eV_Å": 0}, "structure": {"cell": {"a": 4.605, "b": 6.803, "c": 15.103}, "sites": [["Li", "8l", 0, 0.1956, 0.1741], ["Ba", "4i", 0, 0, 0.3669], ["Sr", "2b", 0, 0.5, 0.5], ["P", "4g", 0, 0.3327, 0], ["P", "4j", 0.5, 0, 0.2075]], "relaxed_in": "r²SCAN", "starting_structure": "a calculated one from the Open Quantum Materials Database"}, "ground_state": {"method": "r²SCAN", "program": "dft", "energy_above_hull_meV_per_atom": 6, "magnetic_order": "none"}, "notes_on_the_results": {"notes": ["Without the coupling, neither edge is a threefold level that lies clear of the other bands, so no split-off energy is given.", "The remaining notes are on the crystal's structure and ground state.", "At its size, the gap in r²SCAN is typically 20 to 40% too narrow, by our tests, and can be under half the real one."]}, "run_times": {"this_property": ["r²SCAN+SOC single point with band energies (11 atoms, 64 k-points, with a search for the band edges over many further k-points): 13 s on 16 vCPUs (Intel Xeon)."]}}